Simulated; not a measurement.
{"formula": "ZnCrF6", "space_group": "R-3", "property": "surface energy and band edges", "of": {"face": "(0 0 0 1)", "termination": "half a plane of Zn, with 3 F at 1.16 Å beneath it as cut"}, "method": {"name": "r²SCAN+U (U = 1 eV on Cr) on a slab, with HSE06 for the band edges that are marked so", "program": "dft", "known_error": "Magnets with a gap are untested, and on ten faces of other crystals ionisation energies were on average 0.8 eV too low in r²SCAN and 0.4 eV off in HSE06, and up to 1.7 and 1.1 too low. No slab in those tests had a U."}, "notes": ["The slab was started in the crystal's magnetic order, and no other was tried at the face.", "The band edges are the crystal's own, and leave out the face's states in the gap.", "The moments are sizes, for each element's outermost atoms, however deep those lie. Each is within a sphere whose radius is about 0.4 of its atom's shortest bond, so a change in that bond at the face changes the value by that alone.", "The cut leaves half of one plane on each side, and a face that ends in a whole plane can have very different values.", "The cut breaks 14.0 Zn–F (2.02 Å) bonds per nm², for the two new faces together.", "The slab is bare and stoichiometric. A learned potential (PET-OMat) chose its cut and starting positions, from which r²SCAN+U relaxed it, with its middle held. A reconstruction may have been missed.", "The remaining notes are on the crystal's structure and ground state.", "In our tests on five chlorides and bromides, the gap in r²SCAN with a U was up to 1.5 eV too narrow. We have tested no fluoride, whose gap may be several eV too narrow.", "r²SCAN+U can choose the wrong magnetic order, or give one to a crystal that really has none."], "caution": "Some of these results are doubtful; see the notes after them.", "values": {"surface_energy_J_per_m2": 0.36, "ionisation_energy_eV": 9.44, "electron_affinity_eV": 8.43, "ionisation_energy_hse06_eV": 11.03, "electron_affinity_hse06_eV": 7.94, "gap_at_face_eV": 0.41, "filled_surface_states_above_valence_top_eV": 0.6, "tensile_surface_stress_averaged_over_directions_N_per_m": -0.5, "outer_atoms_move_out_from_slab_middle_A": {"Zn": -2.04}, "moment_within_spheres_of_topmost_atoms_μB": {"Cr": 1.55}, "their_moment_within_spheres_in_the_crystal_μB": {"Cr": 1.65}}, "structure": {"cell": {"a": 4.98, "c": 13.337}, "sites": [["Zn", "3a", 0, 0, 0], ["Cr", "3b", 0, 0, 0.5], ["F", "18f", 0.0198, 0.3843, 0.2462]], "relaxed_in": "r²SCAN+U (U = 1 eV on Cr)", "starting_structure": "a calculated one from the Materials Project", "slab": {"atoms": 80, "thickness_A": 22.2, "surface_cell": {"a": 4.98, "b": 8.63, "gamma": 90.0}}}, "ground_state": {"method": "r²SCAN+U", "program": "dft", "energy_above_hull_meV_per_atom": 0, "magnetic_order": "ferromagnetic"}, "notes_on_the_results": {"notes": ["Relaxing moves Zn atoms by up to 2.0 Å, so the values are of a face that has rearranged, and may no longer end as it was cut.", "In HSE06 the crystal and the slab may have their open shells in different states, so its band edges are less sure.", "In the slab's middle, the orbitals that have a U started from the crystal's own filling. Near its faces they went on from a thinner slab's, which had started from that too. The free atoms were slightly shaken. Some or all of the outer Cr ions ended in another filling than the crystal's. The outer ions' other fillings weren't searched, and one may lie lower."]}, "run_times": {"this_property": ["The learned potential PET-OMat, first guess at the structure, which DFT may not use (8 atoms): 8 s on 4 vCPUs (Intel Xeon).", "The learned potential PET-OMat, screening and relaxations of candidate slabs, 3 runs (at most 96 atoms): from 89 s (1 face) to 8.8 min (14 faces) on 16 vCPUs (AMD EPYC), summing to 12 min.", "r²SCAN+U relaxation in a fixed cell, 10 runs (spin-polarised): from 18 s (8 atoms, 140 k-points, 5 steps) to 5.9 min (80 atoms, 15 k-points, cell with vacuum, 6 steps) on 16 vCPUs (AMD EPYC), summing to 17 min.", "r²SCAN+U single point, 2 runs (8 atoms, spin-polarised): 17 s (140 k-points) and 35 s (360 k-points) on 4 vCPUs (AMD EPYC).", "r²SCAN+U single point, 11 runs (spin-polarised): from 9 s (16 atoms, 90 k-points) to 3.0 min (80 atoms, 24 k-points, cell with vacuum) on 16 vCPUs (AMD EPYC), summing to 9.2 min.", "r²SCAN+U single point with band energies, 2 runs (spin-polarised, cell with vacuum): 1.8 min (40 atoms, 36 k-points, bands at 38 k-points) and 5.0 min (80 atoms, 24 k-points, bands at 29 k-points) on 16 vCPUs (AMD EPYC).", "r²SCAN+U single point with band energies (8 atoms, 81 k-points, bands at 1 k-point, spin-polarised): 7 s on 4 vCPUs (AMD EPYC).", "HSE06 single point with band energies (8 atoms, 81 k-points, bands at 1 k-point, spin-polarised): 14 s on 16 vCPUs (AMD EPYC).", "HSE06 single point, 2 runs (spin-polarised, cell with vacuum): 70 min (24 atoms, 16 k-points) and 83 min (48 atoms, 8 k-points) on 16 vCPUs (AMD EPYC).", "Together these used 53 vCPU-hours.", "These runs were for 3 cuts of its faces together."]}}